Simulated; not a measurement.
{"series": "Fluorite oxides with 2 Ca on cation sites and 2 anion vacancies, in a cell of 32 formula units, as a (111) film at -2% strain", "what_changes": "the host", "about": "These values are gathered from the members' own records, and the series may have further members that aren't given here. A pair of members is compared in the methods that have both. The methods disagree on it if two put it in opposite orders, each by more than any stated margin, and it's otherwise too close to tell if one is within that margin. Signs are counted likewise. A percentage is null where the mean size is within the margin. Agreement between methods doesn't show that they're right.", "quantities": [{"quantity": "the tetragonal (P4₂/nmc) phase's energy over that of the polar phase in the film's named orientation, in meV per formula unit"}, {"quantity": "the best-oriented polar phase's energy over that of the polar phase in the film's named orientation, in meV per formula unit"}, {"quantity": "the polar phase's gap, in eV", "methods_and_checks": ["DFT, from structures that the learned potential PET-MAD proposed. Each semilocal functional has its own relaxations, and any other method is a single point on those of r²SCAN+rVV10. A film is a bulk cell, strained from its own composition's stress-free polar phase. The gap counts a defect's level. The nearest checks against measurements follow. The HSE06 gap, against a film of Hf0.5Zr0.5O2: 6% too high on 1 value (mark 10%). This met our marks."], "members": [{"member": "Hf0.5Zr0.5O2", "r²SCAN+rVV10": 3.98, "r²SCAN": 4.06, "PBEsol": 3.57, "LDA": 3.54, "HSE06": 5.13}, {"member": "HfO2", "r²SCAN+rVV10": 4.0, "r²SCAN": 4.09, "PBEsol": 3.6, "LDA": 3.55, "HSE06": 5.16}, {"member": "ZrO2", "note": "No value, as the polar phase relaxed to a structure nearer to the cubic phase."}], "agreement": {"margin": 0.03, "all methods": {"on_each_member's_sign": {"agree": 2, "disagree": 0}, "on_each_pair's_order": {"agree": 0, "disagree": 0, "too_close_to_tell": 1}}, "r²SCAN against r²SCAN+rVV10": {"on_each_member's_sign": {"agree": 2, "disagree": 0}, "on_each_pair's_order": {"agree": 0, "disagree": 0, "too_close_to_tell": 1}, "mean_difference": 0.085, "mean_absolute_difference_as_percent_of_the_mean_size": 2.1, "mean_absolute_difference_in_changes_between_members_as_percent_of_their_mean_size": null}, "PBEsol against r²SCAN+rVV10": {"on_each_member's_sign": {"agree": 2, "disagree": 0}, "on_each_pair's_order": {"agree": 0, "disagree": 0, "too_close_to_tell": 1}, "mean_difference": -0.405, "mean_absolute_difference_as_percent_of_the_mean_size": 10.2, "mean_absolute_difference_in_changes_between_members_as_percent_of_their_mean_size": null}, "LDA against r²SCAN+rVV10": {"on_each_member's_sign": {"agree": 2, "disagree": 0}, "on_each_pair's_order": {"agree": 0, "disagree": 0, "too_close_to_tell": 1}, "mean_difference": -0.445, "mean_absolute_difference_as_percent_of_the_mean_size": 11.2, "mean_absolute_difference_in_changes_between_members_as_percent_of_their_mean_size": null}, "HSE06 against r²SCAN+rVV10": {"on_each_member's_sign": {"agree": 2, "disagree": 0}, "on_each_pair's_order": {"agree": 0, "disagree": 0, "too_close_to_tell": 1}, "mean_difference": 1.16, "mean_absolute_difference_as_percent_of_the_mean_size": 28.9, "mean_absolute_difference_in_changes_between_members_as_percent_of_their_mean_size": null}}}, {"quantity": "the barrier to uniform reversal across the cation planes, in meV per formula unit"}, {"quantity": "the barrier on the lowest free path found, in meV per formula unit"}, {"quantity": "the polarisation that reverses across the cation planes, in μC/cm²", "methods_and_checks": ["DFT, from structures that the learned potential PET-MAD proposed. Each semilocal functional has its own relaxations, and any other method is a single point on those of r²SCAN+rVV10. A film is a bulk cell, strained from its own composition's stress-free polar phase. The nearest checks against measurements follow, for r²SCAN+rVV10. The polarisation by the tetragonal route, against spontaneous ones inferred from Y-doped HfO2 films: 12% off on 3 values (mark 20%). This met our marks. That polarisation, against √3 times the remanent one of (111) HfO2 films with Ce, Y or Zr: 2.1 times as large on 5 values (mark 20%); the changes are 46% off; 2 of 2 go the right way. This missed our marks. A remanent value counts only the part of a film that is polar and switches."], "members": [{"member": "Hf0.5Zr0.5O2", "r²SCAN+rVV10": 63.2, "r²SCAN": 64.5, "PBEsol": 63.6, "LDA": 64.3}, {"member": "HfO2", "r²SCAN+rVV10": 63.6, "r²SCAN": 64.8, "PBEsol": 63.7, "LDA": 63.8}, {"member": "ZrO2", "note": "No value, as the polar phase relaxed to a structure nearer to the cubic phase."}], "agreement": {"margin": 0.3, "all methods": {"on_each_member's_sign": {"agree": 2, "disagree": 0}, "on_each_pair's_order": {"agree": 0, "disagree": 1}}, "r²SCAN against r²SCAN+rVV10": {"on_each_member's_sign": {"agree": 2, "disagree": 0}, "on_each_pair's_order": {"agree": 0, "disagree": 0, "too_close_to_tell": 1}, "mean_difference": 1.25, "mean_absolute_difference_as_percent_of_the_mean_size": 2.0, "mean_absolute_difference_in_changes_between_members_as_percent_of_their_mean_size": 25.0}, "PBEsol against r²SCAN+rVV10": {"on_each_member's_sign": {"agree": 2, "disagree": 0}, "on_each_pair's_order": {"agree": 0, "disagree": 0, "too_close_to_tell": 1}, "mean_difference": 0.25, "mean_absolute_difference_as_percent_of_the_mean_size": 0.4, "mean_absolute_difference_in_changes_between_members_as_percent_of_their_mean_size": 75.0}, "LDA against r²SCAN+rVV10": {"on_each_member's_sign": {"agree": 2, "disagree": 0}, "on_each_pair's_order": {"agree": 0, "disagree": 1}, "mean_difference": 0.65, "mean_absolute_difference_as_percent_of_the_mean_size": 1.0, "mean_absolute_difference_in_changes_between_members_as_percent_of_their_mean_size": 225.0}}}]}